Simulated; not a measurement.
{"title": "Selective deposition: a molecule's loss from a full layer of BuSH [butanethiol] on bare Rh(111), by heat", "notation": "A star marks what is bound to the surface. Where an atom or a bond is called the face's, it may be the layer's.", "scope": "Only a few sorts of loss were searched, and “the by-product” is whatever leaves the layer. The molecule's going back as it came isn't among them. What a scission leaves on the metal wasn't followed further. No other isomer of what leaves was searched.", "series": [{"series": "Selective deposition: a molecule's loss from a layer of BuSH [butanethiol] on each surface, by heat", "what_changes": "the surface"}, {"series": "Selective deposition: a molecule's loss from a layer of each inhibitor on bare Rh(111), by heat", "what_changes": "the inhibitor"}], "method": {"slab": "The slab was cut from the bulk crystal, with 4 atomic layers. The lowest 2 are held at the bulk's places. It carries a layer of C₄H₉S from BuSH, held by S–Rh bonds (BuSH → C₄H₉S* + ½ H₂), with 7 in the cell, or 7.0 per nm². Learned potentials proposed that packing, and it's full by our own criterion. For each sort of loss up to three molecules were tried, from the half that the potential finds better held (or the nearest pairs, for a disulfide), and the easiest is given. A weaker one may go sooner, and the last ones later. For this record DFT relaxed all but the 32 held atoms of the slab's 162 (Rh₆₄C₂₈H₆₃S₇), in a periodic cell of 10.71 by 10.71 Å at 120° (0.99 nm²) that is 30 Å high.", "dft": "Plane-wave PAW DFT, with a cutoff of 510 eV (around which the plane waves fade out), a 2×2 mesh of k-points shifted from Γ by 0.5 and 0.5 of a step, Gaussian smearing of 0.2 eV and a dipole correction. Each gas is one molecule in a box, at the same cutoff. Structures were converged on r²SCAN+rVV10's own forces, to 0.03 eV/Å unless a doubt says otherwise, by our optimiser, in which a learned potential only chooses the next point. Each energy is then a single point with a search for lower electronic states, magnetic ones included. That search keeps the slab's magnetic order.", "search_for_reactions": "The sorts of reaction were chosen by rule, from the molecule's groups and the face's sites. Each was searched with the potential PET-MAD (PET-MAD-S 1.6, learned from r²SCAN without spin), with D3(BJ) added, from many conformers at a few sites of each kind, by climbing from half-made bonds and by driving them. DFT followed the likeliest paths of the likeliest sorts, going by their tops and by how firmly their products are held. A product is its own path's, and a lower one may lie at another site. A saddle has a negative curvature in DFT, and was followed down on both sides. No barrier was searched for between the layer and a path's own start. A lower path, or another reaction altogether, may exist.", "warnings": "The optimiser's points go through the program's interface for dynamics, which can warn of a trajectory's energy whenever the search jumps to an unrelated structure. A real change of electronic state at a given structure shows against its single point, and is then listed as a doubt.", "states": "All of these are r²SCAN+rVV10's, unless a key names another method. An atom's number is its place in the cell, and a bonded neighbour is any atom within about 1.3 times the sum of the covalent radii, which at a saddle can be a mere contact. Energies count from the surface before the step, with any arriving gas far away. An imaginary wavenumber is from DFT's curvature along a direction that the optimiser's model gave, so its size is a lower limit. Atoms' moments are Hirshfeld's. Where a molecule has no bound empty level, its LUMO is a state of its box. The dipole is the whole cell's, and is positive where its positive end is on top. Positions are those of the molecule and the atoms that hold it, with the vacuum along +z."}, "known_errors": ["This method's transition states missed our check against measurements: r²SCAN+rVV10 put 18 of 19, mostly of small molecules on silicon and metals, lower against the gas than experiments do, and was off by 0.38 eV on average (76% of their mean size, or 3.7 decades in a rate at 250 °C), and rev-vdW-DF2 by 0.30 eV (59%). A second check judged r²SCAN+rVV10's mean errors by pass marks that we fixed beforehand. Its measurements are mostly of small molecules, and its desorptions mostly of weakly bound ones, near 200 K. The 55 free-energy barriers to desorption from metals were 22% off, mostly too high, which passes, but is no better than guessing one value for all (rev-vdW-DF2 was 30% off, mostly too low, and misses). Without Au and Ag r²SCAN+rVV10's error is 32%, which would miss. The 31 on bare oxides and graphite were 18% off, which passes (rev-vdW-DF2 was 29% off, and misses). The 20 prefactors of desorption were 1.5 decades off, mostly too high, which only just passes, but is no better than guessing one value for all. The 16 free-energy barriers to a first reaction on metals were 26% off, mostly too low, which misses (rev-vdW-DF2 was 26% off, mostly too low, and misses). The 14 free-energy barriers to a layer's decomposition on metals were 51% off, mostly too high, which misses, and is no better than guessing one value for all (rev-vdW-DF2 was 50% off, and misses). The worst was four times too high, in a perfect layer that left its fragments no free site, and 3 more layers gave no value. The 10 chances that a precursor reacts at a collision were 4.2 decades off, too high in 8, which misses, and is no better than guessing one value for all (rev-vdW-DF2 was 4.0 decades off, too high in 8, and misses). About half of those references are our estimates from the dose that saturates a face, whereas the calculation is for its best site. The 12 chances that H₂ or CH₄ reacts at a collision with a metal were 1.6 decades off, too high in 12, which passes (rev-vdW-DF2 was 1.0 decades off, too high in 10, and passes). The 43 full layers' densities were 27% off, which misses. On metals the outcome was right for 42 of 43 molecules that react on heating, and 18 of 27 that leave whole, which misses. Another 5 of its slowest cases hadn't ended. No rate was checked for a precursor of Mo, Ru or Hf, on a native oxide, or for any precursor on a layer.", "Outside the rates, energies are electronic ones, extrapolated to no smearing, with no zero-point, thermal or entropy terms and no spin–orbit coupling. They hold for this slab and coverage, and the slab's size wasn't varied for this case.", "The layer is one small, perfect patch, and its neighbours' rearranging adds noise to every energy. A molecule beside a gap, a step or an earlier loss may go much sooner. One that has made further bonds to the face or to its neighbours, which this layer leaves out, may go much later.", "These are calculated steps on ideal slabs, and no forecast of whether or where a film grows, even where the methods agree. A rule that we built on such steps called 22 of 50 published cases of selective deposition rightly (44%), where always saying “no selectivity” gets 25."], "doubts": ["Some of these results are doubtful; see the notes after them."], "reactions": [{"sort": "loss of an alkene", "equation": "C₄H₉S* → C₄H₈ + SH*", "reacting_bonds": {"where_the_path's_search_began": "with a hydrogen going to an S atom bonded to one C and three Rh, for the first molecule that was tried", "bonds_to_form": ["H146–S139"], "bonds_to_break": ["S139–C138", "C137–H146"]}, "outcome": "Two saddles were found on the path.", "doubts": ["Some of these results are doubtful; see the notes after them."], "values": [{"quantity": "energy of the highest saddle, from the surface before it", "eV": {"r²SCAN+rVV10": 2.36, "optB88-vdW": 2.32, "rev-vdW-DF2": 2.28, "RPBE": 2.33}}, {"quantity": "reaction energy with all the products on the surface, from the surface before it"}, {"quantity": "reaction energy with the by-product in the gas, from the surface before it"}, {"quantity": "desorption energy of the by-product, which includes the surface's relaxation afterwards, with no barrier searched for", "eV": {"r²SCAN+rVV10": 0.47, "optB88-vdW": 0.56, "rev-vdW-DF2": 0.37, "RPBE": -0.65}}], "notes": ["Where two minima follow each other on the path, the saddle between them wasn't located. They can differ in conformation or in bonding.", "In optB88-vdW the atoms' moments differ much from r²SCAN+rVV10's in the surface before the step, saddle 1, saddle 2, the path's end and the surface after the step.", "In rev-vdW-DF2 the atoms' moments differ much from r²SCAN+rVV10's in the surface before the step, saddle 1, saddle 2, the path's end and the surface after the step.", "In RPBE the atoms' moments differ much from r²SCAN+rVV10's in the surface before the step, saddle 1, saddle 2, the path's end and the surface after the step."], "states": [{"state": "the path's start", "is": "a minimum", "energy_eV": 0.4, "lengths_Å": {"H146–S139": 2.64, "S139–C138": 1.85, "C137–H146": 1.09}}, {"state": "saddle 1", "is": "a saddle", "energy_eV": 1.12, "lengths_Å": {"H146–S139": 2.79, "S139–C138": 2.58, "C137–H146": 1.1}, "angles_deg": {"C138–S139–H146": 46, "C137–H146–S139": 100}, "imaginary_wavenumber_per_cm": 140, "bonded_neighbours_Å": {"C137": "H145 1.09, H146 1.10, C138 1.48, C136 1.54", "S139": "Rh57 2.20, Rh53 2.25, Rh56 2.29", "H146": "C137 1.10"}, "bader_charges_e": {"C137": 0.06, "C138": -0.09, "S139": -0.29, "H146": 0.0}, "moments_muB": {"cell": 6.63, "C137": -0.04, "C138": -0.53, "S139": -0.01, "H146": -0.02}, "work_function_eV": 3.1, "dipole_e_Å": 1.16}, {"state": "intermediate 1", "is": "a minimum", "lengths_Å": {"H146–S139": 2.99, "S139–C138": 2.99, "C137–H146": 1.1}}, {"state": "intermediate 2", "is": "a minimum", "energy_eV": 1.02, "lengths_Å": {"H146–S139": 2.96, "S139–C138": 3.48, "C137–H146": 1.1}}, {"state": "saddle 2", "is": "a saddle", "energy_eV": 2.36, "lengths_Å": {"H146–S139": 1.66, "S139–C138": 3.1, "C137–H146": 1.47}, "angles_deg": {"C138–S139–H146": 38, "C137–H146–S139": 149}, "imaginary_wavenumber_per_cm": 1916, "bonded_neighbours_Å": {"C137": "H145 1.09, C138 1.37, C136 1.50", "S139": "H146 1.66, Rh57 2.22, Rh53 2.22, Rh56 2.25", "H146": "S139 1.66"}, "bader_charges_e": {"C137": -0.1, "C138": -0.07, "S139": -0.35, "H146": 0.17}, "moments_muB": {"cell": 7.71, "C137": -0.01, "C138": 0.15, "S139": 0.0, "H146": 0.03}, "work_function_eV": 2.9, "dipole_e_Å": 1.26}, {"state": "the path's end", "is": "a minimum", "energy_eV": 0.78, "lengths_Å": {"H146–S139": 1.36, "S139–C138": 4.17, "C137–H146": 5.08}, "bonded_neighbours_Å": {"C137": "H145 1.09, C138 1.33, C136 1.49", "C138": "H148 1.09, H147 1.09, C137 1.33", "S139": "H146 1.36, Rh57 2.26, Rh56 2.38", "H146": "S139 1.36"}, "bader_charges_e": {"C137": -0.04, "C138": -0.06, "S139": -0.22, "H146": -0.01}, "moments_muB": {"cell": 7.56, "C137": 0.0, "C138": 0.0, "S139": 0.0, "H146": 0.0}, "work_function_eV": 2.95, "dipole_e_Å": 1.24, "other_bonds_since_the_reactants": "Rh53–S139 parted"}, {"state": "the surface after the step", "is": "a minimum", "lengths_Å": {"H146–S139": 1.36}, "bonded_neighbours_Å": {"S139": "H146 1.36, Rh57 2.26, Rh56 2.38", "H146": "S139 1.36"}, "bader_charges_e": {"S139": -0.21, "H146": -0.01}, "moments_muB": {"cell": 7.58, "S139": 0.0, "H146": 0.0}, "work_function_eV": 3.07, "cell's_moment_by_method_muB": {"r²SCAN+rVV10": 7.6, "rev-vdW-DF2": 0.0, "optB88-vdW": 0.0, "RPBE": 0.0}, "dipole_e_Å": 1.17, "other_bonds_since_the_reactants": "Rh53–S139 parted"}, {"state": "the leaving gas", "is": "a molecule of C₄H₈", "bonded_neighbours_Å": {"C137": "H145 1.09, C138 1.33, C136 1.50"}, "bader_charges_e": {"C137": -0.03, "C138": -0.05}, "homo_lumo_gap_eV": {"r²SCAN+rVV10": 6.05}}], "positions_Å": {"saddle 2": "Rh53 2.68 6.17 12.51; Rh56 4.07 3.78 12.81; Rh57 5.39 6.22 12.54; C135 4.69 6.28 19.56; C136 3.93 6.52 18.26; C137 4.74 6.20 17.03; C138 5.45 7.19 16.40; S139 4.03 5.58 14.16; H140 4.96 5.23 19.68; H141 5.60 6.87 19.59; H142 4.08 6.56 20.42; H143 3.63 7.56 18.21; H144 3.02 5.93 18.27; H145 5.15 5.19 17.00; H146 4.01 5.84 15.80; H147 6.12 6.98 15.58; H148 5.21 8.24 16.58", "the surface after the step": "Rh56 4.09 3.86 12.93; Rh57 5.34 6.23 12.51; S139 4.68 5.51 14.55; H146 3.58 6.25 14.84"}, "notes_on_the_results": {"doubts": ["The path's start lies 0.40 eV above the surface before the step. No path up to it was converged, so a higher saddle may lie there."]}}, {"sort": "S–C scission", "equation": "C₄H₉S* → C₄H₉* + S*", "outcome": "All the structures that it had calculated, on any proposed path, were then linked to their near neighbours. The top that is given is the highest structure on the lowest such chain from the whole molecule to a product of this sort, perhaps at another site. That product is the one given on the surface. Any doubts or notes on a saddle or a path are the first search's.", "doubts": ["Its top is the highest structure on the lowest way through all that DFT's search calculated, and may be no true saddle."], "values": [{"quantity": "energy of the approximate top, from the surface before it", "eV": {"r²SCAN+rVV10": 1.12, "optB88-vdW": 1.2, "rev-vdW-DF2": 1.24, "RPBE": 1.16}}, {"quantity": "reaction energy with all the products on the surface, from the surface before it"}], "notes": ["In optB88-vdW the atoms' moments differ much from r²SCAN+rVV10's in the surface before the step, the saddle, the path's end, the approximate top and the products together on the surface.", "In rev-vdW-DF2 the atoms' moments differ much from r²SCAN+rVV10's in the surface before the step, the saddle, the path's end, the approximate top and the products together on the surface.", "In RPBE the atoms' moments differ much from r²SCAN+rVV10's in the surface before the step, the saddle, the path's end, the approximate top and the products together on the surface."], "states": [{"state": "the approximate top", "lengths_Å": {"S139–C138": 2.7, "C138–Rh57": 3.94}, "bonded_neighbours_Å": {"Rh57": "S139 2.20, 9 Rh at 2.63 to 2.76", "S139": "Rh57 2.20, Rh53 2.24, Rh56 2.27"}, "bader_charges_e": {"Rh57": 0.07, "C138": -0.11, "S139": -0.29}, "moments_muB": {"cell": 6.56, "Rh57": -0.04, "C138": -0.59, "S139": -0.01}, "work_function_eV": 3.13, "dipole_e_Å": 1.14}, {"state": "the products together on the surface", "bonded_neighbours_Å": {"Rh57": "S139 2.20, 9 Rh at 2.62 to 2.76", "S139": "Rh57 2.20, Rh53 2.24, Rh56 2.26"}, "bader_charges_e": {"Rh57": 0.07, "C138": -0.1, "S139": -0.31}, "moments_muB": {"cell": 8.42, "Rh57": -0.06, "C138": 0.65, "S139": 0.02}, "work_function_eV": 3.17, "dipole_e_Å": 1.12}]}], "rates": {"about": "Rates are by transition-state theory, from each named method's energies on r²SCAN+rVV10's structures, with a value for each temperature. The spread is the range of the methods' logarithms. rev-vdW-DF2 and optB88-vdW are close kin, so their agreement shows little. Gases are ideal, with their translation, rigid rotation, symmetry number and spin. Estimated vibrations come from a rule of ours, which turns a gas's rigid motions into soft vibrations and is fitted to calculated ones, so their prefactors are only typical ones. On 919 calculated states, most of them outside that fit, it misses the free energy's thermal part by 12% on average (about 13-fold in a rate at 280 °C), and by far more with bulky ligands, so it's shifted to match a like calculated state where there is one. Every site is taken to cover 0.2 nm², to match the calculated one, to ignore its neighbours and to trap each molecule that strikes it while it's empty. Desorption follows from that by detailed balance. “At once” marks a constant over kT/h, about 10¹³ s⁻¹, where this theory fails and no spread is given. A reaction's rate is how fast an unreacted site is converted for good, if that were its only reaction. A product can fall back until its by-product leaves, or until a further step uses it up, which is assumed to take a second. Only the time that a site spends unreacted is counted, so a rate can exceed that step's. A layer's group that leaves as a molecule counts as lost only once it's in the gas. Tunnelling, other conformers and a weakly bound molecule's free gliding are left out, so the spread isn't the whole error. These are single steps on an ideal face, and not rates of growth.", "celsius": [150, 250, 350, 450], "reactions": [{"equation": "C₄H₉S* → C₄H₈ + SH*", "vibrations": "estimated", "over_its_transition_state": {"arrhenius_activation_energy_eV_at_250_C": {"r²SCAN+rVV10": 2.29, "rev-vdW-DF2": 2.2, "optB88-vdW": 2.25}, "log10_rate_constant_per_second": {"r²SCAN+rVV10": [-14.5, -9.3, -5.8, -3.2], "rev-vdW-DF2": [-13.5, -8.5, -5.1, -2.6], "optB88-vdW": [-14.0, -5.4, -2.9]}}, "desorption_of_its_by_product": {"log10_rate_constant_per_second": {"r²SCAN+rVV10": ["at once", "at once", "at once", "at once"], "rev-vdW-DF2": ["at once", "at once", "at once", "at once"], "optB88-vdW": [11.9, 13.0, "at once", "at once"]}}}, {"equation": "C₄H₉S* → C₄H₉* + S*", "note": "An approximate top stands in for its transition state, so its rate is rough. By r²SCAN+rVV10 at 150 °C its product mostly falls back, so its rate rests on the assumed further step, and would be higher if that is quicker, as when its parts move apart on the metal or one of them desorbs.", "vibrations": "estimated", "over_its_transition_state": {"arrhenius_activation_energy_eV_at_250_C": {"r²SCAN+rVV10": 1.1, "rev-vdW-DF2": 1.22, "optB88-vdW": 1.18}, "log10_rate_constant_per_second": {"r²SCAN+rVV10": [-0.4, 2.1, 3.8, 5.1], "rev-vdW-DF2": [-1.8, 1.0, 2.9, 4.3], "optB88-vdW": [-1.3, 1.4, 3.2, 4.5], "spread": [1.4, 1.1, 0.9, 0.8]}}}]}, "notes_on_the_results": {"doubts": ["In r²SCAN+rVV10 this slab is slightly lower with weak magnetic moments, which are probably an artefact of the functional.", "The layer is crowded, in that its weakest molecule gains 1.4 eV less than a lone one in r²SCAN+rVV10. Any one molecule's loss can relieve that, so a fast loss may only thin the layer.", "In C₄H₉S* → C₄H₉* + S* nothing was followed to the gas. Its products were reached by no joined path, and may still lie far above their lowest places. So the molecule may decompose nearly as fast as it crosses that top."]}, "run_times": ["r²SCAN+rVV10 relaxation, with the learned potential PET-MAD choosing the steps, 4 runs (150 to 162 atoms): 610 to 1,466 s each on 16 vCPUs (AMD EPYC, Intel Xeon).", "r²SCAN+rVV10 single point, with a search for lower electronic states, 14 runs (150 to 162 atoms): 438 to 1,607 s each on 16 vCPUs (AMD EPYC, Intel Xeon).", "search for the step's paths with the learned potential PET-MAD and D3(BJ), 2 runs (162 atoms): 1,992 to 3,830 s each on 32 vCPUs (AMD EPYC).", "r²SCAN+rVV10 search for saddles and their ends in the DFT code, with the learned potential PET-MAD choosing the steps, 2 runs (162 atoms): 10,162 to 24,103 s each on 16 vCPUs (Intel Xeon).", "rev-vdW-DF2 single point, with a search for lower electronic states, 3 runs (162 atoms): 194 to 615 s each on 16 vCPUs (AMD EPYC, Intel Xeon).", "optB88-vdW single point, with a search for lower electronic states, 3 runs (162 atoms): 276 to 780 s each on 16 vCPUs (Intel Xeon).", "RPBE single point, with a search for lower electronic states, 3 runs (162 atoms): 199 to 351 s each on 16 vCPUs (AMD EPYC, Intel Xeon).", "rev-vdW-DF2 single points on 2 structures in the DFT code, with a search for lower electronic states (162 atoms): 1,188 s on 16 vCPUs (Intel Xeon).", "optB88-vdW single points on 2 structures in the DFT code, with a search for lower electronic states (162 atoms): 1,257 s on 16 vCPUs (Intel Xeon).", "RPBE single points on 2 structures in the DFT code, with a search for lower electronic states (162 atoms): 364 s on 16 vCPUs (AMD EPYC).", "r²SCAN+rVV10 relaxation of a molecule in the DFT code, with the learned potential PET-MAD choosing the steps (12 atoms): 20 s on 8 vCPUs (AMD EPYC).", "r²SCAN+rVV10 single point of a molecule in the DFT code, with a search for lower electronic states (12 atoms): 30 s on 8 vCPUs (AMD EPYC).", "rev-vdW-DF2 single point of a molecule in the DFT code, with a search for lower electronic states (12 atoms): 20 s on 8 vCPUs (AMD EPYC).", "optB88-vdW single point of a molecule in the DFT code, with a search for lower electronic states (12 atoms): 19 s on 8 vCPUs (AMD EPYC).", "RPBE single point of a molecule in the DFT code, with a search for lower electronic states (12 atoms): 11 s on 8 vCPUs (AMD EPYC).", "rev-vdW-DF2 single points on 4 structures in the DFT code, with a search for lower electronic states (162 atoms): 2,932 s on 16 vCPUs (Intel Xeon).", "optB88-vdW single points on 4 structures in the DFT code, with a search for lower electronic states (162 atoms): 2,536 s on 16 vCPUs (Intel Xeon).", "RPBE single points on 4 structures in the DFT code, with a search for lower electronic states (162 atoms): 1,460 s on 16 vCPUs (Intel Xeon).", "r²SCAN+rVV10 force constants by finite differences in the DFT code, 2 runs (162 atoms): 5,354 to 5,488 s each on 16 vCPUs (Intel Xeon)."]}